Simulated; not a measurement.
{"material": "amorphous Si₆₉Al₁₇Ca₁₄ oxynitride with 25% N", "nominal_atomic_percent": {"Al": 6.59, "Ca": 5.43, "N": 15.3, "O": 45.91, "Si": 26.77}, "how_its_cells_were_made": "The learned potential PET-MAD-S 1.6 cooled 6 melts of about 100 atoms (starting temperature 3600 to 4400 K) at 79 to 96 K/ps, with its pressure corrected to DFT's, to 45% of their starting temperature, and then to 300 K in a few ps. VASP, in r²SCAN+rVV10 without spin, then relaxed each glass's atoms and volume at 0 K. Springs kept the hot anions from pairing. So fast a quench leaves more disorder than a real glass has, and the composition may really crystallise or unmix.", "cell": "Number 5 of 6. One cell's values scatter about the glass's.", "atoms_in_the_cell": {"Al": 6, "Ca": 6, "N": 16, "O": 47, "Si": 28}, "structure": {"method": "A learned potential's quench, last relaxed in r²SCAN+rVV10 by our DFT code.", "cubic_cell_side_angstrom": 10.865, "positions_angstrom": {"Al": [[5.67, 5.3, 1.44], [6.03, 10.01, 2.52], [3.32, 10.83, 7.49], [8.8, 0.99, 3.05], [0.36, 10.46, 4.25], [9.35, 8.87, 9.85]], "Ca": [[7.0, 6.03, 9.43], [1.55, 9.89, 10.37], [10.7, 2.36, 5.7], [2.27, 4.84, 3.38], [6.96, 6.88, 3.61], [3.02, 1.32, 1.84]], "N": [[3.61, 0.72, 5.81], [0.02, 4.36, 3.8], [8.66, 4.51, 9.04], [4.87, 6.33, 0.06], [7.93, 0.32, 4.75], [9.54, 4.77, 0.98], [3.94, 9.09, 7.47], [6.21, 7.53, 7.54], [4.86, 3.78, 0.71], [1.61, 8.24, 6.42], [10.23, 4.56, 6.45], [7.64, 10.8, 1.97], [10.84, 8.7, 8.65], [5.12, 9.08, 9.99], [3.96, 3.41, 4.58], [8.33, 10.58, 9.95]], "O": [[9.71, 1.05, 1.29], [8.69, 7.26, 10.53], [0.98, 8.77, 3.82], [5.75, 5.66, 5.37], [4.67, 0.14, 3.24], [9.22, 7.21, 2.37], [2.34, 7.35, 8.86], [8.14, 8.35, 5.62], [7.25, 5.96, 1.45], [4.93, 5.55, 3.01], [0.65, 7.22, 10.71], [0.12, 5.86, 8.58], [2.44, 5.37, 0.85], [8.36, 9.04, 8.1], [6.48, 3.7, 3.74], [9.59, 9.26, 3.72], [5.55, 4.97, 7.86], [8.31, 2.76, 5.5], [6.24, 10.29, 7.95], [2.91, 7.98, 0.81], [3.51, 10.51, 0.57], [3.73, 6.49, 6.87], [0.0, 10.36, 6.03], [5.96, 1.98, 6.03], [1.64, 10.58, 8.0], [8.64, 6.52, 7.47], [10.37, 6.89, 4.7], [8.46, 5.2, 4.44], [2.57, 6.61, 4.42], [5.4, 8.54, 1.71], [1.35, 1.07, 0.22], [0.83, 6.89, 2.32], [8.13, 0.96, 7.4], [2.04, 0.27, 3.7], [4.0, 0.59, 8.98], [7.49, 3.08, 0.16], [10.12, 2.62, 10.24], [8.79, 2.95, 2.92], [5.59, 1.08, 0.15], [3.83, 2.97, 7.2], [0.49, 2.96, 1.71], [3.43, 4.4, 9.34], [6.76, 9.01, 3.79], [3.45, 9.09, 4.58], [10.38, 1.06, 3.86], [5.66, 2.87, 9.16], [9.97, 9.5, 0.57]], "Si": [[4.57, 3.74, 8.37], [5.93, 2.67, 10.75], [10.18, 3.9, 2.36], [5.15, 4.51, 4.25], [4.34, 2.25, 5.79], [4.6, 10.79, 10.31], [8.12, 9.55, 4.48], [2.18, 8.08, 4.78], [0.05, 1.88, 0.56], [5.36, 8.95, 8.28], [7.88, 7.85, 7.1], [8.75, 10.64, 0.72], [10.11, 5.31, 4.97], [3.8, 4.98, 10.81], [0.72, 7.23, 9.08], [10.52, 7.75, 3.31], [9.65, 5.21, 7.88], [8.94, 3.74, 10.46], [8.0, 3.67, 4.2], [7.75, 10.62, 8.42], [8.81, 6.35, 1.05], [4.57, 8.03, 0.43], [7.47, 1.38, 5.94], [3.49, 10.69, 4.36], [0.68, 9.49, 7.23], [2.92, 7.79, 7.4], [5.29, 6.21, 6.84], [1.73, 6.88, 1.0]]}}, "density": {"method": "The volume that VASP's r²SCAN+rVV10 gave after the learned potential's quench.", "known_error": "It was 4% from the measured density (root mean square) in 45 oxide glasses and dense films.", "g_per_cm3": 2.8}, "thermal_conductivity": {"method": "Calculated by the harmonic theory of Allen and Feldman, in r²SCAN+rVV10 without spin, by our plane-wave PAW DFT code. That relaxed the cell's atoms again at its volume, to 0.003 eV/Å, and found its force constants by perturbation theory, at 500 eV and Γ. They were interpolated to 4×4×4 wavevectors, with the long-ranged forces of the Born charges. A mode's diffusivity sums its couplings to the others by the heat flux, and we gave that sum's delta function a Gaussian's standard deviation of 1.5 meV, which is four spacings of the lower half of the modes. The modes have Bose–Einstein statistics, and the structure is frozen at every temperature. Anharmonicity, the long free paths of sound waves, any electrons' heat and a film's interfaces are left out.", "known_error": "It usually reads low, and it failed its check on films. For about 55 bulk oxide glasses at room temperature, it gave a median 0.8 of the measured value, and 0.65 to 1.1 for eight in ten. About a quarter of those were measured as diffusivities, which we multiplied by our own heat capacities. For 19 oxide and nitride films the median was 0.8 too, but that range was 0.5 to 1.6, and it predicted the changes between one laboratory's films no better than assuming none. In–Zn and In–Ga–Zn oxides read 0.45 to 0.75, and no oxide of Hf or Zr could be checked. Other temperatures are nearly unchecked, and the cold values can be much lower still, as Si₃N₄'s was at 100 K.", "at_300_k_w_per_m_k": 0.994, "along_x_y_and_z_at_300_k_w_per_m_k": [0.951, 0.948, 1.08], "by_temperature_w_per_m_k": {"100 K": 0.437, "150 K": 0.647, "200 K": 0.799, "250 K": 0.911, "300 K": 0.994, "400 K": 1.11, "500 K": 1.17, "600 K": 1.22}}, "dielectric_response": {"method": "Perturbation theory in r²SCAN+rVV10 by our DFT code, on a shifted 2×2×2 mesh, with the ions' part from the harmonic modes at Γ. One soft mode can dominate that part in a cell.", "known_error": "These weren't themselves checked against measurements. In 356 oxide cells both constants were a median 2% above those of a method in VASP, whose static constant erred by about 25% against measured oxides. That one was 1.6 to 1.8 times too high for five of nine films with much La or Zr, and only 0.4 to 0.6 of the four highest measured constants, those of Nb₂O₅, SrTa₂O₆, LaLuO₃ and a bismuth borate.", "electronic_dielectric_constant": 2.89, "static_dielectric_constant": 7.29, "mean_born_charges_e": {"Al": 2.72, "Ca": 2.39, "N": -2.13, "O": -1.83, "Si": 3.19}}, "run_times": ["r²SCAN+rVV10 relaxation, perturbation theory with a field and Allen–Feldman sums in our DFT code (103 atoms): 424 s on 16 vCPUs (AMD EPYC)."]}